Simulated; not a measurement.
{"formula": "C10H10BrNO3S", "space_group": "P-1", "property": "band gap", "method": {"name": "HSE06, without phonons or spin–orbit coupling, but for the values that name the coupling", "program": "dft", "known_error": ""}, "notes": ["Coordinates of k are in the reciprocal axes of the conventional cell."], "structure": {"cell": {"a": 7.549, "b": 7.875, "c": 10.408, "alpha": 85.9, "beta": 76.13, "gamma": 64.1}, "sites": [["C", "2i", 0.139, 0.0838, 0.2106], ["C", "2i", 0.192, 0.3206, 0.6779], ["C", "2i", 0.2017, 0.1583, 0.6252], ["C", "2i", 0.2268, 0.454, 0.597], ["C", "2i", 0.2522, 0.1276, 0.4894], ["C", "2i", 0.2766, 0.4252, 0.4592], ["C", "2i", 0.2947, 0.2575, 0.4039], ["C", "2i", 0.3051, 0.5759, 0.3788], ["C", "2i", 0.3515, 0.0534, 0.2103], ["C", "2i", 0.3583, 0.5498, 0.2292], ["H", "2i", 0.0457, 0.0989, 0.3109], ["H", "2i", 0.0644, 0.21, 0.1578], ["H", "2i", 0.1457, 0.9635, 0.1602], ["H", "2i", 0.1753, 0.0531, 0.6893], ["H", "2i", 0.2186, 0.5816, 0.6365], ["H", "2i", 0.2205, 0.6013, 0.192], ["H", "2i", 0.2619, -0.001, 0.4515], ["H", "2i", 0.4275, 0.9292, 0.2648], ["H", "2i", 0.4427, 0.0311, 0.1094], ["H", "2i", 0.4472, 0.6253, 0.1826], ["O", "2i", 0.2828, 0.7226, 0.4269], ["O", "2i", 0.3105, 0.7557, 0.7812], ["O", "2i", 0.4886, 0.7177, 0.9599], ["N", "2i", 0.3517, 0.2203, 0.267], ["S", "2i", 0.4972, 0.6893, 0.8234], ["Br", "2i", 0.1334, 0.3539, 0.8652]], "relaxed_in": "r²SCAN+rVV10", "starting_structure": "a measured one from the Crystallography Open Database"}, "values": {"band_gap_eV": 3.34, "gap_type": "direct", "valence_top_at": "zone-boundary point k = (0.5, 0, 0)", "conduction_bottom_at": "zone-boundary point k = (0.5, 0, 0)", "least_direct_gap_eV": 3.34, "band_gap_with_spin_orbit_eV": 3.34}, "ground_state": {"method": "r²SCAN+rVV10", "program": "dft", "energy_above_hull_meV_per_atom": 287, "band_gap_eV": 2.53, "magnetic_order": "none"}, "notes_on_the_results": {"notes": ["Spin–orbit coupling doesn't change the gap in r²SCAN on this structure, and so is taken not to change HSE06's.", "The remaining notes are on the crystal's structure and ground state.", "Its volume ends 6% smaller than in the measured structure from which it began. The calculation leaves out thermal and zero-point expansion."]}, "run_times": {"this_property": ["HSE06 single point with band energies (52 atoms, 18 k-points, bands at 6 k-points): 24 s on 32 vCPUs (AMD EPYC).", "r²SCAN single point, 2 runs (52 atoms): 9 s (18 k-points) and 16 s (75 k-points) on 16 vCPUs (AMD EPYC).", "r²SCAN single point with band energies, 3 runs (52 atoms, 18 k-points): from 11 s (bands at 30 k-points) to 27 s (bands at 94 k-points) on 16 vCPUs, summing to 50 s.", "r²SCAN+SOC single point with band energies (52 atoms, 18 k-points, with a search for the band edges over many further k-points): 22 s on 16 vCPUs (AMD EPYC).", "Together these used 39 vCPU-minutes.", "Of these, the runs added for a study of the band edges with spin–orbit coupling (methods run: r²SCAN, r²SCAN+SOC) used 26 vCPU-minutes.", "A calculation may also rest on runs that weren't added for it."]}}